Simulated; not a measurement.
{"series": "GaN with 3n Hf on cation sites and n cation vacancies, in a cell of 48 formula units, stress-free", "what_changes": "the number n", "about": "These values are gathered from the members' own records, and the series may have further members that aren't given here. A pair of members is compared in the methods that have both. The methods disagree on it if two put it in opposite orders, each by more than any stated margin, and it's otherwise too close to tell if one is within that margin. Signs are counted likewise. A percentage is null where the mean size is within the margin. Agreement between methods doesn't show that they're right.", "quantities": [{"quantity": "the rock salt phase's energy over the wurtzite phase's, in meV per formula unit", "methods_and_checks": ["DFT, from structures that the learned potential PET-MAD proposed. Each semilocal functional has its own relaxations, and any other method is a single point on those of r²SCAN+rVV10. Rock salt's cations are always quasi-random. The nearest checks against measurements follow, for r²SCAN+rVV10. The dopant's share past which rock salt is lower than wurtzite, against where it first appears in films: 33% off on 4 values (mark 25%). This missed our marks. It's 49% against 35 to 40% in AlScN, 37% against 58% in ZnMgO, and 19% against 30% in AlCrN."], "members": [{"member": "n = 0 (Ga48N48)", "r²SCAN+rVV10": 891.3, "r²SCAN": 947.1, "PBEsol": 860.5, "LDA": 880.6, "HSE06": 955.1, "RPA@r²SCAN": 882.7}, {"member": "n = 1 (Ga44Hf3N48)", "r²SCAN+rVV10": 718.0, "r²SCAN": 773.8, "PBEsol": 687.7, "LDA": 700.6, "HSE06": 780.3}, {"member": "n = 2 (Ga40Hf6N48)", "r²SCAN+rVV10": 577.0, "r²SCAN": 630.2, "PBEsol": 548.2, "LDA": 556.1, "HSE06": 635.2}, {"member": "n = 3 (Ga36Hf9N48)", "r²SCAN+rVV10": 418.4, "r²SCAN": 469.3, "PBEsol": 391.0, "LDA": 393.3, "HSE06": 470.7}], "agreement": {"margin": 2.0, "all methods": {"on_each_member's_sign": {"agree": 4, "disagree": 0}, "on_each_pair's_order": {"agree": 6, "disagree": 0}}, "r²SCAN against r²SCAN+rVV10": {"on_each_member's_sign": {"agree": 4, "disagree": 0}, "on_each_pair's_order": {"agree": 6, "disagree": 0}, "mean_difference": 53.9, "mean_absolute_difference_as_percent_of_the_mean_size": 8.3, "mean_absolute_difference_in_changes_between_members_as_percent_of_their_mean_size": 1.1}, "PBEsol against r²SCAN+rVV10": {"on_each_member's_sign": {"agree": 4, "disagree": 0}, "on_each_pair's_order": {"agree": 6, "disagree": 0}, "mean_difference": -29.3, "mean_absolute_difference_as_percent_of_the_mean_size": 4.5, "mean_absolute_difference_in_changes_between_members_as_percent_of_their_mean_size": 0.8}, "LDA against r²SCAN+rVV10": {"on_each_member's_sign": {"agree": 4, "disagree": 0}, "on_each_pair's_order": {"agree": 6, "disagree": 0}, "mean_difference": -18.5, "mean_absolute_difference_as_percent_of_the_mean_size": 2.8, "mean_absolute_difference_in_changes_between_members_as_percent_of_their_mean_size": 3.0}, "HSE06 against r²SCAN+rVV10": {"on_each_member's_sign": {"agree": 4, "disagree": 0}, "on_each_pair's_order": {"agree": 6, "disagree": 0}, "mean_difference": 59.2, "mean_absolute_difference_as_percent_of_the_mean_size": 9.1, "mean_absolute_difference_in_changes_between_members_as_percent_of_their_mean_size": 2.5}}}, {"quantity": "the wurtzite phase's gap, in eV", "methods_and_checks": ["DFT, from structures that the learned potential PET-MAD proposed. Each semilocal functional has its own relaxations, and any other method is a single point on those of r²SCAN+rVV10. The gap counts a defect's level. The nearest checks against measurements follow. The HSE06 gap, against AlScN, AlBN, AlYN and ZnMgO films: 12% off on 13 values (mark 10%); the changes are 39% off; 7 of 8 go the right way. This missed our marks."], "members": [{"member": "n = 0 (Ga48N48)", "r²SCAN+rVV10": 2.37, "r²SCAN": 2.36, "PBEsol": 1.89, "LDA": 2.13, "HSE06": 3.26, "G₀W₀@r²SCAN": 3.6}, {"member": "n = 1 (Ga44Hf3N48)", "r²SCAN+rVV10": 1.35, "r²SCAN": 1.34, "PBEsol": 0.9, "LDA": 1.1, "HSE06": 2.24}, {"member": "n = 2 (Ga40Hf6N48)", "r²SCAN+rVV10": 1.94, "r²SCAN": 1.92, "PBEsol": 1.48, "LDA": 1.68, "HSE06": 2.82}, {"member": "n = 3 (Ga36Hf9N48)", "r²SCAN+rVV10": 1.29, "r²SCAN": 1.25, "PBEsol": 0.86, "LDA": 1.04, "HSE06": 2.13}], "agreement": {"margin": 0.03, "all methods": {"on_each_member's_sign": {"agree": 4, "disagree": 0}, "on_each_pair's_order": {"agree": 6, "disagree": 0}}, "r²SCAN against r²SCAN+rVV10": {"on_each_member's_sign": {"agree": 4, "disagree": 0}, "on_each_pair's_order": {"agree": 6, "disagree": 0}, "mean_difference": -0.02, "mean_absolute_difference_as_percent_of_the_mean_size": 1.2, "mean_absolute_difference_in_changes_between_members_as_percent_of_their_mean_size": 2.6}, "PBEsol against r²SCAN+rVV10": {"on_each_member's_sign": {"agree": 4, "disagree": 0}, "on_each_pair's_order": {"agree": 6, "disagree": 0}, "mean_difference": -0.455, "mean_absolute_difference_as_percent_of_the_mean_size": 26.2, "mean_absolute_difference_in_changes_between_members_as_percent_of_their_mean_size": 4.2}, "LDA against r²SCAN+rVV10": {"on_each_member's_sign": {"agree": 4, "disagree": 0}, "on_each_pair's_order": {"agree": 6, "disagree": 0}, "mean_difference": -0.25, "mean_absolute_difference_as_percent_of_the_mean_size": 14.4, "mean_absolute_difference_in_changes_between_members_as_percent_of_their_mean_size": 1.6}, "HSE06 against r²SCAN+rVV10": {"on_each_member's_sign": {"agree": 4, "disagree": 0}, "on_each_pair's_order": {"agree": 6, "disagree": 0}, "mean_difference": 0.875, "mean_absolute_difference_as_percent_of_the_mean_size": 50.4, "mean_absolute_difference_in_changes_between_members_as_percent_of_their_mean_size": 4.2}}}, {"quantity": "the barrier to uniform reversal by the layered hexagonal structure, in meV per formula unit", "methods_and_checks": ["DFT, from structures that the learned potential PET-MAD proposed. Each semilocal functional has its own relaxations, and any other method is a single point on those of r²SCAN+rVV10. A barrier is its top over the starting state, so it leaves out the larger climb from any lower structure on the way. Barriers have no measured values. The nearest checks against measurements follow, for r²SCAN+rVV10. The steepest slope of a uniform reversal's energy against its polarisation, in stress-free cells, against alloy films' coercive fields: 4.0 times as large on 9 values (mark 50%). This missed our marks. In clamped AlScN it's 6 times. Films switch by nuclei and moving walls. That slope's relative changes, against those of coercive fields: the changes are 39% off; 12 of 14 go the right way. This met our marks."], "members": [{"member": "n = 0 (Ga48N48)", "r²SCAN+rVV10": 490.2, "r²SCAN": 495.4, "PBEsol": 468.1, "LDA": 487.0, "HSE06": 489.7, "RPA@r²SCAN": 488.3}, {"member": "n = 1 (Ga44Hf3N48)", "r²SCAN+rVV10": 381.3, "r²SCAN": 387.3, "PBEsol": 361.9, "LDA": 375.8, "HSE06": 382.2}, {"member": "n = 2 (Ga40Hf6N48)", "r²SCAN+rVV10": 308.5, "r²SCAN": 315.1, "PBEsol": 290.7, "LDA": 301.4, "HSE06": 309.9}, {"member": "n = 3 (Ga36Hf9N48)", "note": "Its own record lists a doubt. In LDA, the reversed state of the route by the layered hexagonal structure had 1 of its 24 columns turn back.", "r²SCAN+rVV10": 237.0, "r²SCAN": 245.4, "PBEsol": 220.5, "HSE06": 239.7}], "agreement": {"margin": 2.0, "all methods": {"on_each_member's_sign": {"agree": 4, "disagree": 0}, "on_each_pair's_order": {"agree": 6, "disagree": 0}}, "r²SCAN against r²SCAN+rVV10": {"on_each_member's_sign": {"agree": 4, "disagree": 0}, "on_each_pair's_order": {"agree": 6, "disagree": 0}, "mean_difference": 6.55, "mean_absolute_difference_as_percent_of_the_mean_size": 1.8, "mean_absolute_difference_in_changes_between_members_as_percent_of_their_mean_size": 1.2}, "PBEsol against r²SCAN+rVV10": {"on_each_member's_sign": {"agree": 4, "disagree": 0}, "on_each_pair's_order": {"agree": 6, "disagree": 0}, "mean_difference": -19.0, "mean_absolute_difference_as_percent_of_the_mean_size": 5.3, "mean_absolute_difference_in_changes_between_members_as_percent_of_their_mean_size": 2.2}, "HSE06 against r²SCAN+rVV10": {"on_each_member's_sign": {"agree": 4, "disagree": 0}, "on_each_pair's_order": {"agree": 6, "disagree": 0}, "mean_difference": 1.12, "mean_absolute_difference_as_percent_of_the_mean_size": 0.4, "mean_absolute_difference_in_changes_between_members_as_percent_of_their_mean_size": 1.2}, "LDA against r²SCAN+rVV10": {"on_each_member's_sign": {"agree": 3, "disagree": 0}, "on_each_pair's_order": {"agree": 3, "disagree": 0}, "mean_difference": -5.27, "mean_absolute_difference_as_percent_of_the_mean_size": 1.3, "mean_absolute_difference_in_changes_between_members_as_percent_of_their_mean_size": 2.1}}}, {"quantity": "the barrier on the lowest free path found, in meV per formula unit", "methods_and_checks": ["DFT, from structures that the learned potential PET-MAD proposed. Each semilocal functional has its own relaxations, and any other method is a single point on those of r²SCAN+rVV10. A barrier is its top over the starting state, so it leaves out the larger climb from any lower structure on the way. On a free path the rows of atoms needn't reverse in step, so its barrier depends on the cell's size. The main method is r²SCAN+rVV10. The other methods have only the saddle that is highest in the main one. Barriers have no measured values. The nearest checks against measurements follow, for r²SCAN+rVV10. The steepest slope of a uniform reversal's energy against its polarisation, in stress-free cells, against alloy films' coercive fields: 4.0 times as large on 9 values (mark 50%). This missed our marks. In clamped AlScN it's 6 times. Films switch by nuclei and moving walls. That slope's relative changes, against those of coercive fields: the changes are 39% off; 12 of 14 go the right way. This met our marks."], "members": [{"member": "n = 0 (Ga48N48)", "r²SCAN+rVV10": 126.2, "r²SCAN": 120.0, "PBEsol": 118.5, "LDA": 126.6, "HSE06": 116.4}, {"member": "n = 1 (Ga44Hf3N48)", "r²SCAN+rVV10": 105.5, "r²SCAN": 100.1, "PBEsol": 98.5, "LDA": 105.2, "HSE06": 97.0}, {"member": "n = 2 (Ga40Hf6N48)", "r²SCAN+rVV10": 87.6, "r²SCAN": 83.0, "PBEsol": 82.3, "LDA": 87.8, "HSE06": 80.4}, {"member": "n = 3 (Ga36Hf9N48)", "r²SCAN+rVV10": 69.5, "r²SCAN": 63.3, "PBEsol": 63.9, "LDA": 70.4, "HSE06": 59.7}], "agreement": {"margin": 2.0, "all methods": {"on_each_member's_sign": {"agree": 4, "disagree": 0}, "on_each_pair's_order": {"agree": 6, "disagree": 0}}, "r²SCAN against r²SCAN+rVV10": {"on_each_member's_sign": {"agree": 4, "disagree": 0}, "on_each_pair's_order": {"agree": 6, "disagree": 0}, "mean_difference": -5.6, "mean_absolute_difference_as_percent_of_the_mean_size": 5.8, "mean_absolute_difference_in_changes_between_members_as_percent_of_their_mean_size": 3.0}, "PBEsol against r²SCAN+rVV10": {"on_each_member's_sign": {"agree": 4, "disagree": 0}, "on_each_pair's_order": {"agree": 6, "disagree": 0}, "mean_difference": -6.4, "mean_absolute_difference_as_percent_of_the_mean_size": 6.6, "mean_absolute_difference_in_changes_between_members_as_percent_of_their_mean_size": 4.6}, "LDA against r²SCAN+rVV10": {"on_each_member's_sign": {"agree": 4, "disagree": 0}, "on_each_pair's_order": {"agree": 6, "disagree": 0}, "mean_difference": 0.3, "mean_absolute_difference_as_percent_of_the_mean_size": 0.5, "mean_absolute_difference_in_changes_between_members_as_percent_of_their_mean_size": 2.0}, "HSE06 against r²SCAN+rVV10": {"on_each_member's_sign": {"agree": 4, "disagree": 0}, "on_each_pair's_order": {"agree": 6, "disagree": 0}, "mean_difference": -8.82, "mean_absolute_difference_as_percent_of_the_mean_size": 9.1, "mean_absolute_difference_in_changes_between_members_as_percent_of_their_mean_size": 4.8}}}, {"quantity": "the polarisation that reverses by the layered hexagonal structure, in μC/cm²", "methods_and_checks": ["DFT, from structures that the learned potential PET-MAD proposed. Each semilocal functional has its own relaxations, and any other method is a single point on those of r²SCAN+rVV10. The nearest checks against measurements follow, for r²SCAN+rVV10. The polarisation, against the remanent one of AlScN, AlBN, AlYN, AlGdN, GaScN and ZnMgO films: 7% off on 15 values (mark 10%); the changes are 37% off; 6 of 6 go the right way. This met our marks."], "members": [{"member": "n = 0 (Ga48N48)", "r²SCAN+rVV10": 134.2, "r²SCAN": 133.5, "PBEsol": 133.7, "LDA": 136.6}, {"member": "n = 1 (Ga44Hf3N48)", "r²SCAN+rVV10": 128.2, "r²SCAN": 127.6, "PBEsol": 127.8, "LDA": 130.5}, {"member": "n = 2 (Ga40Hf6N48)", "r²SCAN+rVV10": 121.4, "r²SCAN": 121.1, "PBEsol": 121.1, "LDA": 123.4}, {"member": "n = 3 (Ga36Hf9N48)", "note": "Its own record lists a doubt. In LDA, the reversed state of the route by the layered hexagonal structure had 1 of its 24 columns turn back.", "r²SCAN+rVV10": 110.1, "r²SCAN": 109.8, "PBEsol": 109.6}], "agreement": {"margin": 0.3, "all methods": {"on_each_member's_sign": {"agree": 4, "disagree": 0}, "on_each_pair's_order": {"agree": 6, "disagree": 0}}, "r²SCAN against r²SCAN+rVV10": {"on_each_member's_sign": {"agree": 4, "disagree": 0}, "on_each_pair's_order": {"agree": 6, "disagree": 0}, "mean_difference": -0.475, "mean_absolute_difference_as_percent_of_the_mean_size": 0.4, "mean_absolute_difference_in_changes_between_members_as_percent_of_their_mean_size": 1.9}, "PBEsol against r²SCAN+rVV10": {"on_each_member's_sign": {"agree": 4, "disagree": 0}, "on_each_pair's_order": {"agree": 6, "disagree": 0}, "mean_difference": -0.425, "mean_absolute_difference_as_percent_of_the_mean_size": 0.3, "mean_absolute_difference_in_changes_between_members_as_percent_of_their_mean_size": 0.9}, "LDA against r²SCAN+rVV10": {"on_each_member's_sign": {"agree": 3, "disagree": 0}, "on_each_pair's_order": {"agree": 3, "disagree": 0}, "mean_difference": 2.23, "mean_absolute_difference_as_percent_of_the_mean_size": 1.7, "mean_absolute_difference_in_changes_between_members_as_percent_of_their_mean_size": 3.1}}}]}